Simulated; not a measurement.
{"formula": "Zr4AuZn", "space_group": "P4/mmm", "property": "electric field gradients and quadrupole couplings", "method": {"name": "r²SCAN", "program": "dft", "known_error": "These runs use's own PAW data, which differ from the ground state's."}, "notes": ["The gradients are for atoms at rest. Vzz is the tensor's principal value of largest size. A coupling is the size of eQVzz/h, for the isotope's tabulated quadrupole moment Q (Stone, IAEA, INDC(NDS)-0833, 2021). A site's number counts its element's sites in the structure's order.", "Spin–orbit coupling is left out, which can move the gradients at and beside Au. In our tests it moved some heavy elements' by next to nothing, and Bi's in Bi₂Se₃ by over half."], "caution": "Some of these results are doubtful; see the notes after them.", "values": {"sites": {"Zr1": {"Vzz_1e21_V_per_m2": 0.44, "asymmetry": 0.0, "isotope": "91Zr", "quadrupole_coupling_size_MHz": 1.87, "highest_NQR_line_MHz": 0.56}, "Zr2": {"Vzz_1e21_V_per_m2": 0.04, "asymmetry": 0.0, "isotope": "91Zr", "quadrupole_coupling_size_MHz": 0.19, "highest_NQR_line_MHz": 0.057}, "Au": {"Vzz_1e21_V_per_m2": -21.2, "asymmetry": 0.0, "Vzz_axis": "along c", "isotope": "197Au", "quadrupole_coupling_size_MHz": 280, "highest_NQR_line_MHz": 140}, "Zn": {"Vzz_1e21_V_per_m2": -1.19, "asymmetry": 0.0, "isotope": "67Zn", "quadrupole_coupling_size_MHz": 3.51, "highest_NQR_line_MHz": 1.05}}}, "structure": {"cell": {"a": 3.295, "c": 11.451}, "sites": [["Zr", "2g", 0, 0, 0.3479], ["Zr", "2h", 0.5, 0.5, 0.1633], ["Au", "1a", 0, 0, 0], ["Zn", "1d", 0.5, 0.5, 0.5]], "relaxed_in": "r²SCAN", "starting_structure": "a guess, made by putting other elements into a structure that a learned potential had relaxed, and scaling its cell"}, "ground_state": {"method": "r²SCAN", "program": "dft", "energy_above_hull_meV_per_atom": 27, "magnetic_order": "none"}, "notes_on_the_results": {"notes": ["By Löwdin's projections in the DFT code, Au's d orbitals hold 9.57 electrons, and dxy + dx²−y² − (dxz + dyz)/2 − dz² is 0.00, with z along the axis of Vzz. These counts move charge from anions to cations, so they compare only between sites with like neighbours, and to about 0.03 electron. A positive imbalance makes Vzz more positive, but uneven p orbitals, which aren't counted, often outweigh it.", "The gradient at Au is less sure than the known error says. Those of linear gold(I) were 11 to 38% too small, and those of square-planar gold(III) up to 1.9 mm/s off, most of all where the measured one is near zero.", "At Zr1, Zr2 and Zn, a coarser mesh of k-points may change the gradient by up to a quarter, or by 0.04 × 10²¹ V/m² where it is small."]}, "run_times": {"this_property": ["r²SCAN single point with electric field gradients (6 atoms, 3,240 k-points): 67 s on 4 vCPUs (Intel Xeon).", "r²SCAN single point with electric field gradients on a coarser k-mesh as a check (6 atoms, 1,536 k-points): 62 s on 4 vCPUs (Intel Xeon).", "r²SCAN single point (6 atoms, 726 k-points): 16 s on 4 vCPUs (AMD EPYC).", "Together these used 9.7 vCPU-minutes."]}}